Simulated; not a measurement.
{"film": "amorphous In–Ga–Zn oxide (In:Ga:Zn = 2:1:3)", "defect": "an oxygen vacancy", "method": "Plane-wave PAW DFT in VASP 6.6.1, with the potentials In_d, Ga_d_GW, Zn, O and H, at 450 eV, in a periodic amorphous cell of about 72 metal atoms, made self-consistent at the one k-point (¼, ¼, ¼). Each run begins with a rough one in PBEsol, which in a charged cell gives a BRMIX warning, as it starts from neutral atoms. Every run is a single point at a structure that r²SCAN relaxed in our DFT code, in a cell that a learned potential had quenched. A defect's structure is a minimum from a search about one site. It needn't be the lowest there, nor its charge the stable one. The cell has one defect for about 100 O, and a uniform background cancels any charge. Its O are matched to the perfect film's by the least movement, which also names any vacant site, and a distance from the defect is from the nearest of that site and its H. The O K edge is the absorption of X-rays by one O's 1s electron, in the dipole approximation, as the mean of three polarisations. The cell is made self-consistent, without spin, with a whole 1s electron or half of one taken from that O and from the cell, in the meta-GGA r²SCAN or LAK. With that density held, the empty levels are found at four special k-points. A line's energy is its level, plus the cost in total energy of the whole hole in the same functional, plus one constant for each method, which puts crystalline ZnO's highest peak at 537.6 eV, the median of seven published spectra, which span 1.1 eV. Lines are Gaussians, 1 eV wide at half height, and there are no vibrations or excitations of a second electron. Everything is for 528 to 548 eV. The edge is where the cross-section first reaches 0.25 Mb, the mean energy is weighted by it, and a peak is a maximum that stands out by 3% of the highest. An initial-state shift is the depth of r²SCAN's 1s level with no hole, less the mean in the perfect cell. For that, the levels of the half of the atoms that lie furthest from the defect are aligned with the perfect cell's. The O is the hydroxyl's, or at a vacancy the one within 4 Å whose level the vacancy changes most, up or down. It's compared with the O at the same site of the perfect film. A film's spectrum would be the mean over all its O. The initial-state shifts aren't corrected for the charged defect's periodic images or background. In, Ga and Zn count as bonded to O within 2.65, 2.35 and 2.5 Å, and to H within 2.45, 2.2 and 2.25, and H to O within 1.3.", "film's_making": "The film is modelled by 7 cubic, periodic and stoichiometric cells of 162 atoms, with no surface and no hydrogen of their own. A learned potential cooled each from a melt, at 10 K/ps from 1,900 to 700 K, at no pressure. 3 more of this film's cells were dropped for beginning to crystallise. r²SCAN relaxed the cells to zero pressure, though a cube keeps a shear stress of about 1 GPa, and aged them: it put a vacancy (neutral, and +2) or a proton at each O, or a hydride beside each metal atom, relaxed, undid that and relaxed again, and kept any form that was over 0.04 eV lower with no O–O or metal–metal bond. A wider search can still find lower ones. A sputtered or ALD film isn't made so, and its structure may differ.", "known_errors": "At three sites in r²SCAN with a whole hole, a 3×3×3 mesh in place of the four k-points changed the cross-section by 1% on average, and moved the edge and peaks by at most 0.1 eV, though a faint peak can come or go. No larger cell was tried, and no second code has repeated a spectrum.", "lab_check": "Six measured peaks of crystalline β-Ga₂O₃, In₂O₃ and Mg(OH)₂ were compared with our nearest ones. On the scale that we had fixed beforehand, from the highest peaks of ZnO and MgO, r²SCAN's with a whole hole were 1.0 eV off on average, or 30% of the peaks' spacing, which misses our bar of 15%. That matched different peaks of MgO, so after seeing the spectra we set the scale here on ZnO alone. On it the miss is 0.5 eV (15%) with a whole hole in either functional, which is no fresh test. Half a hole does as well on the oxides, but gives no separate first peak in the hydroxide. The heights weren't checked, and we found no measured spectrum of a film like these or of a defect.", "series": "O K edges: oxygen vacancies in amorphous In–Ga–Zn oxide (In:Ga:Zn = 2:1:3)", "cell": {"name": "cell 1, site 112", "atoms_with_no_defect": "In24 Ga12 Zn36 O90", "side_Å": 12.56, "film's_density_g/cm³": 6.06}, "charge": "+2", "metals_about_the_vacant_site_in_the_perfect_film": "In2GaZn", "atoms_within_4_Å_of_the_defect_or_described_below,_by_their_numbers_in_this_cell,_xyz_in_Å": "the vacant site: 0.00 0.00 0.00; O 129: 0.00 -0.93 1.49; In 3: 0.17 -2.13 -0.27; Ga 34: -1.30 0.29 1.84; O 98: -1.22 -1.27 -1.49; In 9: -1.51 0.90 -1.52; O 150: -2.29 1.06 0.48; O 100: 2.13 -1.07 -1.26; Zn 54: 2.80 0.65 -0.53; O 157: 0.19 0.65 -2.95; O 95: -0.48 1.70 2.66; O 133: -0.48 2.92 -1.34; Zn 44: 1.97 0.64 2.71; Ga 30: 1.87 -0.11 -2.87; O 148: 3.07 1.18 1.23; Zn 36: 1.25 2.54 -2.17; Zn 68: 0.78 -1.88 3.05; O 80: 1.52 -3.28 0.84; Ga 33: -2.95 -1.90 -1.67; O 144: 2.80 1.47 -2.32", "about_this_form": ["The film doesn't go back once this defect is undone, so its changes include a lasting rearrangement."], "O": "atom 144", "is": "the most changed O within 4 Å", "neighbours_(and_how_many_O_each_metal_has)": "Zn at 1.89 Å (5 O), Ga at 1.92 Å (4 O), Zn at 1.97 Å (4 O), In at 2.45 Å (6 O)", "from_the_defect_Å": 3.93, "in_the_perfect_film": "Ga at 1.85 Å (4 O), Zn at 1.87 Å (4 O), In at 2.21 Å (5 O)", "moved_from_there_Å": 0.24, "initial-state_shift_in_r²SCAN_eV": 0.14, "of_which_the_change_from_the_perfect_film_eV": 0.41, "absorption_in_the_perfect_film": {"cross-section_in_Mb_at_every_0.5_eV_from_528_eV": {"r²SCAN, whole hole": "0.00 0.00 0.00 0.00 0.00 0.02 0.06 0.17 0.39 0.62 0.75 0.78 0.70 0.63 0.65 0.74 0.81 0.83 0.87 0.89 0.76 0.66 0.65 0.66 0.64 0.57 0.49 0.44 0.42 0.41 0.41 0.39 0.39 0.38 0.37 0.33 0.32 0.35 0.36 0.36 0.38", "r²SCAN, half a hole": "0.00 0.00 0.00 0.00 0.02 0.05 0.11 0.22 0.38 0.61 0.83 0.78 0.63 0.61 0.67 0.73 0.77 0.87 1.02 1.02 0.91 0.90 0.93 0.92 0.83 0.71 0.61 0.55 0.53 0.50 0.48 0.50 0.49 0.47 0.42 0.39 0.40 0.42 0.41 0.42 0.45", "LAK, whole hole": "0.00 0.00 0.00 0.00 0.00 0.02 0.07 0.19 0.41 0.63 0.73 0.76 0.69 0.62 0.64 0.70 0.77 0.80 0.85 0.87 0.73 0.61 0.61 0.63 0.63 0.58 0.50 0.44 0.41 0.39 0.39 0.38 0.37 0.36 0.35 0.32 0.31 0.34 0.36 0.36 0.37"}, "peaks_in_eV_(and_Mb)": {"r²SCAN, whole hole": "533.4 (0.78), 537.3 (0.90)", "r²SCAN, half a hole": "533.1 (0.85), 537.2 (1.05), 539.2 (0.93)", "LAK, whole hole": "533.4 (0.76), 537.3 (0.87), 539.7 (0.63)"}, "edge_eV": {"r²SCAN, whole hole": 531.71, "r²SCAN, half a hole": 531.6, "LAK, whole hole": 531.65}, "mean_energy_eV": {"r²SCAN, whole hole": 538.64, "r²SCAN, half a hole": 538.91, "LAK, whole hole": 538.61}}, "absorption_with_the_defect": {"cross-section_in_Mb_at_every_0.5_eV_from_528_eV": {"r²SCAN, whole hole": "0.00 0.00 0.00 0.00 0.00 0.02 0.08 0.19 0.38 0.60 0.71 0.67 0.62 0.62 0.64 0.73 0.90 1.05 1.09 0.99 0.81 0.67 0.63 0.60 0.54 0.49 0.46 0.42 0.40 0.42 0.44 0.45 0.46 0.45 0.41 0.40 0.39 0.39 0.38 0.38 0.36", "r²SCAN, half a hole": "0.00 0.00 0.00 0.00 0.01 0.04 0.10 0.22 0.40 0.62 0.76 0.73 0.61 0.56 0.64 0.76 0.86 0.96 1.13 1.21 1.08 0.99 0.92 0.82 0.70 0.62 0.55 0.50 0.50 0.53 0.54 0.56 0.56 0.52 0.49 0.48 0.49 0.49 0.48 0.43 0.39", "LAK, whole hole": "0.00 0.00 0.00 0.00 0.01 0.03 0.10 0.21 0.41 0.59 0.67 0.63 0.60 0.62 0.64 0.72 0.89 1.03 1.05 0.94 0.77 0.64 0.60 0.56 0.53 0.49 0.46 0.42 0.40 0.40 0.41 0.43 0.44 0.43 0.40 0.39 0.38 0.37 0.37 0.38 0.35"}, "peaks_in_eV_(and_Mb)": {"r²SCAN, whole hole": "533.1 (0.71), 536.9 (1.09), 544.1 (0.46)", "r²SCAN, half a hole": "533.1 (0.77), 537.4 (1.21), 543.7 (0.57)", "LAK, whole hole": "533.0 (0.67), 536.8 (1.06), 544.0 (0.45)"}, "edge_eV": {"r²SCAN, whole hole": 531.69, "r²SCAN, half a hole": 531.61, "LAK, whole hole": 531.61}, "mean_energy_eV": {"r²SCAN, whole hole": 538.78, "r²SCAN, half a hole": 539.04, "LAK, whole hole": 538.74}}, "change_from_the_perfect_film_eV": {"edge": {"r²SCAN, whole hole": -0.02, "r²SCAN, half a hole": 0.01, "LAK, whole hole": -0.04}, "mean energy": {"r²SCAN, whole hole": 0.14, "r²SCAN, half a hole": 0.13, "LAK, whole hole": 0.13}}, "run_times": ["r²SCAN ground state, with core levels and field gradients, in VASP, 2 runs (161 to 162 atoms): 494 to 709 s each on 16 vCPUs (AMD EPYC, Intel Xeon).", "r²SCAN single point with a core hole, and its absorption at that density, in VASP, 2 runs (161 to 162 atoms): 1,603 to 1,946 s each on 16 vCPUs (AMD EPYC, Intel Xeon).", "r²SCAN single point with half a core hole, and its absorption at that density, in VASP, 2 runs (161 to 162 atoms): 1,190 to 2,233 s each on 16 vCPUs (AMD EPYC).", "LAK single point with a core hole, and its absorption at that density, in VASP, 2 runs (161 to 162 atoms): 1,612 to 1,846 s each on 16 vCPUs (AMD EPYC, Intel Xeon).", "LAK ground state, with core levels and field gradients, in VASP, 2 runs (161 to 162 atoms): 472 to 606 s each on 16 vCPUs (AMD EPYC)."]}